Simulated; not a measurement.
{"formula": "Sr2RuO4", "space_group": "I4/mmm", "property": "relaxed structure and ground state", "method": {"name": "RPBE", "program": "dft", "in_general": "The crystal is relaxed with density functional theory in a plane-wave PAW code, using RPBE, a GGA functional, with spin. DFT starts from a learned potential's guess (PET-MAD or PET-OMat) where that lies near the starting structure, and from the starting structure too where the guess goes far. A few collinear magnetic orders are tried wherever a moment survives, and the relaxation keeps the starting symmetry unless such an order lowers it. All this is at 0 K, for perfectly ordered crystals, without zero-point energy, spin–orbit coupling, a Hubbard U or long-range dispersion forces.", "caveats": ["The ground state's runs didn't search the filling of the open d or f shell, so a state of lower energy, perhaps with a gap, may have been missed."]}, "structure": {"cell": {"a": 3.925, "c": 13.012}, "sites": [["Sr", "4e", 0, 0, 0.3526], ["Ru", "2a", 0, 0, 0], ["O", "4c", 0, 0.5, 0], ["O", "4e", 0, 0, 0.162]], "relaxed_in": "RPBE", "starting_structure": "a measured one from the Crystallography Open Database", "before_relaxation": {"space_group": "I4/mmm", "cell": {"a": 3.871, "c": 12.702}, "sites": [["Sr", "4e", 0, 0, 0.3538], ["Ru", "2a", 0, 0, 0], ["O", "4c", 0, 0.5, 0], ["O", "4e", 0, 0, 0.163]]}}, "values": {"volume_Å3_per_atom": 14.32, "density_g_per_cm3": 5.64, "formation_energy_eV_per_atom": -1.907, "band_gap_eV": 0.0, "magnetic_order": "antiferromagnetic", "net_spin_moment_μB_per_formula_unit": 0.0, "largest_atomic_spin_moment_μB": 0.63}, "measured": ["Measured at an unlisted temperature: a = 3.871 Å and c = 12.702 Å (Miwa et al., Journal of the European Ceramic Society, 2007; COD 1542588). The relaxed volume is 5.3% larger. In the measured cell, the relaxed fractional coordinates put every atom within 0.02 Å of its measured place."], "notes_on_the_results": {"notes": ["Relaxed Sr₂RuO₄: space group I4/mmm, 7 atoms in the primitive cell, 14.32 Å³ per atom, 5.64 g/cm³", "Neighbours: Sr has 9 O (1 at 2.48, 4 at 2.74 and 4 at 2.78 Å). Ru has 6 O (4 at 1.96 and 2 at 2.11 Å) [RuO₆ octahedron]. O1 has 2 Ru at 1.96 Å (180° apart) and 4 Sr at 2.74 Å. O2 has 1 Ru at 2.11 Å and 5 Sr (1 at 2.48 and 4 at 2.78 Å). The shortest Sr–Ru distance is 3.37 Å, Sr–Sr 3.84 Å and Ru–Ru 3.93 Å.", "Formation energy: −1.907 eV per atom, from fcc Sr (space group Fm-3m, ferromagnetic in RPBE, unlike the real metal), hcp Ru (space group P6_3/mmc) and O₂ molecules.", "Magnetism: antiferromagnetic, with no net moment. Spins are opposed in 3/4 of the Ru–Ru pairs at 3.93 Å and in half at 5.55 Å. The pairs that O bridges at over 140° are Ru–O–Ru at 3.93 Å (180°), 3/4 opposed. The moments within atomic spheres, whose radii are about 0.4 of each atom's shortest bond and so grow with it, are Ru ±0.63; O1 ±0.18 and 0.00 μB.", "This is the lowest state found from ten collinear starts. On the structure relaxed from parallel spins, rougher runs with fewer k-points give the states these energies in meV per Ru, by the share of Ru–Ru pairs that are opposed: this order (3/4 at 3.91 Å and half at 7.09 Å), −3.0; parallel (0.2 μB on Ru), 0; none at 3.91 Å and all at 7.09 Å (0.4 μB on Ru), +0.2; no moments, +12.4; all at 3.91 Å and half at 7.09 Å (0.2 μB on Ru), +19.1. With each relaxed and with the full k-points, this state lies 20 meV per Ru below parallel spins.", "This order strains the crystal by up to 0.9% and shifts atoms by up to 0.01 Å, which is averaged out in the structure above. Before that averaging, Ru has 6 O at 1.94 to 2.11 Å.", "Band gap (RPBE): none, so it is a metal. The density of states at the Fermi level, averaged over about 0.1 eV, is 0.37 per eV per atom."]}, "run_times": {"this_calculation": ["RPBE single point, 18 runs: from 2 s (7 atoms, 243 k-points, light settings) to 2.0 min (14 atoms, 64 k-points, spin-polarised, light settings) on 4 vCPUs (Intel Xeon), summing to 7.8 min.", "RPBE single point, 6 runs (spin-polarised): from 10 s (14 atoms, 128 k-points, light settings) to 70 s (28 atoms, 400 k-points) on 16 vCPUs, summing to 3.2 min.", "RPBE relaxation (7 atoms, 400 k-points, spin-polarised, 6 steps): 60 s on 4 vCPUs (Intel Xeon).", "RPBE relaxation, 4 runs (spin-polarised): from 18 s (7 atoms, 972 k-points, 7 steps) to 3.0 min (28 atoms, 120 k-points, 8 steps) on 16 vCPUs (AMD EPYC), summing to 6.2 min.", "RPBE single point with band energies (28 atoms, 400 k-points, bands at 357 k-points, spin-polarised): 3.8 min on 16 vCPUs (AMD EPYC).", "Together these used 4.1 vCPU-hours."]}}